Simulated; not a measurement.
{"formula": "Ti3IrPd2", "space_group": "P4/mmm", "property": "Bader charges", "method": {"name": "r²SCAN, with Bader's analysis of the density", "program": "our DFT code", "known_error": "In our tests on over 100 crystals, our DFT code's and VASP's mean charges of an element differed by 0.01 e in the median, and by about 0.3 e at most, in perchlorates, where our DFT code's match a calculation with all the electrons."}, "notes": ["Sites are numbered by element in the order of the structure's list, and are given only where an element's atoms differ by 0.05 e or more.", "A Bader charge is not an oxidation state: in a salt it's usually smaller, and in an alloy it also counts how the atoms share the space.", "Our own script averages the atoms' charges, and gives any maximum of the density on a bond between two like atoms of a non-metal or metalloid to those atoms.", "Electrons between the atoms, as in an electride, count as an atom's unless the density has a maximum there.", "The values leave out spin–orbit coupling.", "The remaining notes are on the crystal's structure and ground state.", "r²SCAN can give a metal moments that are too large, or that the real one lacks, and can choose the wrong order."], "caution": "The crystal's structure or ground state is in some doubt; see the notes after the results.", "values": {"mean_charges_e": {"Ti": 1.36, "Ir": -1.62, "Pd": -1.23}, "charges_of_unlike_sites_e": {"Ti1": 1.27, "Ti2": 1.4}, "mean_basin_volumes_Å3": {"Ti": 10.2, "Ir": 20.8, "Pd": 20.3}}, "structure": {"cell": {"a": 2.868, "c": 11.171}, "sites": [["Ti", "1a", 0, 0, 0], ["Ti", "2g", 0, 0, 0.3423], ["Ir", "1d", 0.5, 0.5, 0.5], ["Pd", "2h", 0.5, 0.5, 0.1697]], "relaxed_in": "r²SCAN", "starting_structure": "a calculated one from the Alexandria database"}, "ground_state": {"method": "r²SCAN", "program": "our DFT code", "energy_above_hull_meV_per_atom": 38, "magnetic_order": "antiferromagnetic", "kind_of_order_is_decided_in_this_method": false}, "repeats": [{"of": "Bader's analysis", "report": ["The program critic2 divided VASP's r²SCAN density of our DFT code's structure among the atoms by Bader's method.", "Bader charges, in e, as each element's mean: Ti +1.33, Ir −1.59 and Pd −1.20.", "Where an element's atoms differ, their charges by site are: Ti1 +1.24 and Ti2 +1.37."]}], "notes_on_the_results": {"notes": ["The remaining notes are on the crystal's structure and ground state.", "The magnetic order is undecided, since the lowest states are too close to rank with confidence."]}, "run_times": {"this_property": ["Our DFT code, r²SCAN single point with Bader charges (12 atoms, 576 k-points, spin-polarised): 49 s on 16 vCPUs (AMD EPYC)."]}}